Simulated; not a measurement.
{"formula": "KCaCu2Cl6", "space_group": "P-1", "property": "plasma frequency and Fermi velocity", "method": {"name": "r²SCAN+U+rVV10 (U = 3 eV on Cu)", "program": "The DFT code and BoltzTraP2 26.3.1", "known_error": "In our tests on 28 metals, its plasma frequencies missed the measured ones by 13% in the median and were mostly too high, most of all in the magnets Fe and FeSn, at 1.7 and 2.6 times the measured."}, "notes": ["BoltzTraP2 interpolated the bands from 1094 irreducible k-points. The sums over the Fermi surface are at 300 K, without spin–orbit coupling. The plasma frequency is Drude's, unscreened. All electrons are taken to have one mean free path λ, which isn't calculated. Correlations that make electrons heavier are left out.", "These figures depend on the U, and this method can leave a real Mott insulator metallic.", "These are the figures of the magnetic order that is given, and can change much with that order.", "The remaining notes are on the crystal's structure and ground state.", "r²SCAN+U+rVV10 can choose the wrong magnetic order, or give one to a crystal that really has none."], "caution": "The crystal's structure or ground state is in some doubt; see the notes after the results.", "values": {"plasma_frequency_eV": 0.48, "rms_fermi_velocity_1e5_m_per_s": 0.55, "resistivity_times_mean_free_path_1e-16_ohm_m2": 126, "lowest_plasma_frequency_eV": 0.2, "highest_plasma_frequency_eV": 0.63, "resistivity_times_mean_free_path_along_best_axis_1e-16_ohm_m2": 76.1, "resistivity_times_mean_free_path_along_worst_axis_1e-16_ohm_m2": 474, "spin_polarisation_of_current_percent": -100}, "structure": {"cell": {"a": 6.554, "b": 6.884, "c": 7.664, "alpha": 91.24, "beta": 114.39, "gamma": 116.25}, "sites": [["K", "1a", 0, 0, 0], ["Ca", "1g", 0, 0.5, 0.5], ["Cu", "2i", 0.4925, 0.2283, 0.7006], ["Cl", "2i", 0.1891, 0.2666, 0.7335], ["Cl", "2i", 0.1932, 0.4437, 0.264], ["Cl", "2i", 0.4497, 0.8949, 0.7119]], "relaxed_in": "r²SCAN+U+rVV10 (U = 3 eV on Cu)", "starting_structure": "a calculated one from the Alexandria database"}, "ground_state": {"method": "r²SCAN+U+rVV10", "program": "dft", "energy_above_hull_meV_per_atom": 94, "magnetic_order": "ferromagnetic", "kind_of_order_is_decided_in_this_method": false}, "notes_on_the_results": {"notes": ["The plasma frequency is 0.63 eV at 13° from [110], 0.51 at 17° from a and 0.20 at 3° from the normal to the ab plane, with a root mean square of 0.48.", "The resistivity times λ is 76.1 × 10⁻¹⁶ Ω m² at 4° from [110], 116 at 8° from [1−10] and 474 at 5° from the normal to the ab plane, with a harmonic mean of 126.", "The mean plasma frequency is 0.00 eV for the majority spin and 0.48 eV for the minority spin, which add in squares. In these sums the two spins have 0.00 and 0.82 states per eV and atom. With one relaxation time, the current's spin polarisation is 100%, in favour of the minority spin.", "The remaining notes are on the crystal's structure and ground state.", "The magnetic order is undecided, since the lowest states are too close to rank with confidence.", "The crystal comes out as a metal with its U, which suits insulators: a U favours moments, and an order of charges or orbitals that would open a gap can be missed."]}, "run_times": {"this_property": ["r²SCAN+U+rVV10 single point with band energies, 6 runs (10 atoms, 336 k-points, spin-polarised): from 49 s to 2.7 min (both of those: bands at 320 k-points) on 16 vCPUs (Intel Xeon), summing to 9.7 min.", "BoltzTraP2, band interpolation and Boltzmann transport, 3 runs (10 atoms, 2 bands): from 2 s (148 irreducible k-points) to 4 s (1,094 irreducible k-points) on 4 vCPUs (AMD EPYC), summing to 8 s.", "Together these used 2.6 vCPU-hours."]}}